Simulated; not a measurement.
{"series": "Rh(CH2CHCHCH2)*, on the clean faces of conductors", "what_changes": "the face", "about": "These values are gathered from the members' own records, and the series may have further members that aren't given here. A pair of members is compared in the methods that have both. The methods disagree on it if two put it in opposite orders, each by more than any stated margin, and it's otherwise too close to tell if one is within that margin. Signs are counted likewise. A percentage is null where the mean size is within the margin. Agreement between methods doesn't show that they're right.", "quantities": [{"quantity": "the energy of Rh(solid) + 4 CH4(g) → Rh(CH2CHCHCH2)* + 5 H2(g), in eV", "methods_and_checks": ["Plane-wave PAW DFT. rev-vdW-DF2 made the structures and vibrations, from starts that learned potentials proposed, and r²SCAN+rVV10, optB88-vdW and RPBE are single points on those structures. optB88-vdW is close kin to rev-vdW-DF2, so their agreement shows little, and RPBE has no dispersion, so it binds large fragments too weakly. A star marks what is adsorbed. Each fragment is alone in its cell on a clean face, where a film that grows is crowded and rough. Energies are electronic, with no zero-point energy unless they say so. Against 9 binding energies of H, O and small molecules on Ru, Rh and Ir, derived from measurements, the mean absolute error was 0.33 eV (29% of the mean size) in rev-vdW-DF2, 0.49 (43%) in r²SCAN+rVV10, 0.33 (29%) in optB88-vdW and 0.29 (25%) in RPBE. In rev-vdW-DF2, all of them were too strong. RPBE's error is mostly that of NH₃ and two alkanes, which it binds too weakly or not at all. In rev-vdW-DF2, 7 differences between them of over 0.2 eV (0.61 on average) were 25% off, and 100% had the right sign. So rev-vdW-DF2 missed our pass mark (0.2 eV and 25%, with differences under 50% off and 85% right in sign). Trends between faces are barely tested. No measured case had a halogen, a precursor or a large ligand, or was on Mo or a compound. In all 26 whole reactions that were checked against tabulated enthalpies (of metal halides, carbonyls and RuO₄), all four methods put the way from the gaseous precursor to the film too far uphill, by a mean 1.6 to 1.9 eV a molecule (47% to 57% of the mean size). Their spread doesn't show this error, and how it's shared among the steps is unknown."], "members": [{"member": "Rh(100)", "rev-vdW-DF2": 3.01, "r²SCAN+rVV10": 3.21, "optB88-vdW": 2.97, "RPBE": 4.38}, {"member": "Rh(111)", "rev-vdW-DF2": 3.87, "r²SCAN+rVV10": 4.12, "optB88-vdW": 3.81, "RPBE": 5.16}, {"member": "Rh(211)", "rev-vdW-DF2": 2.38, "r²SCAN+rVV10": 2.61, "optB88-vdW": 2.36, "RPBE": 3.73}], "agreement": {"margin": 0.05, "all methods but RPBE": {"on_each_member's_sign": {"agree": 3, "disagree": 0}, "on_each_pair's_order": {"agree": 3, "disagree": 0}}, "all methods": {"on_each_member's_sign": {"agree": 3, "disagree": 0}, "on_each_pair's_order": {"agree": 3, "disagree": 0}}, "r²SCAN+rVV10 against rev-vdW-DF2": {"on_each_member's_sign": {"agree": 3, "disagree": 0}, "on_each_pair's_order": {"agree": 3, "disagree": 0}, "mean_difference": 0.227, "mean_absolute_difference_as_percent_of_the_mean_size": 7.3, "mean_absolute_difference_in_changes_between_members_as_percent_of_their_mean_size": 3.4}, "optB88-vdW against rev-vdW-DF2": {"on_each_member's_sign": {"agree": 3, "disagree": 0}, "on_each_pair's_order": {"agree": 3, "disagree": 0}, "mean_difference": -0.04, "mean_absolute_difference_as_percent_of_the_mean_size": 1.3, "mean_absolute_difference_in_changes_between_members_as_percent_of_their_mean_size": 2.7}, "RPBE against rev-vdW-DF2": {"on_each_member's_sign": {"agree": 3, "disagree": 0}, "on_each_pair's_order": {"agree": 3, "disagree": 0}, "mean_difference": 1.34, "mean_absolute_difference_as_percent_of_the_mean_size": 43.3, "mean_absolute_difference_in_changes_between_members_as_percent_of_their_mean_size": 5.4}}}]}